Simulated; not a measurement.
{"formula": "Sr2NiPt4Sb3", "space_group": "P-4m2", "property": "relaxed structure and formation energy", "method": {"name": "r²SCAN", "program": "our DFT code", "known_error": "On magnetic metals in our tests, it missed measured formation enthalpies by 0.08 eV per atom and volumes by 2% on average. Its competing phases and elements may have used any of our builds. Put on one zero, their energies agreed within 0.13 meV per atom in nine of ten, but about one magnetic run in fifty ended in another state."}, "notes": ["A learned potential took the relaxation's first steps, and DFT finished it. No distortion of lower symmetry was looked for, except any that an order of spins or orbitals brings, so the crystal may be unstable against one.", "The values with spin–orbit coupling rest on a further run, with no atom moved and the spins started along c. All the others leave it out. In our tests on six compounds, our DFT code and VASP differed by 0.01 eV per atom on average in the coupling's effect on the formation energy.", "The hull is built from a list of measured and predicted phases of these elements, in the same method. Most of those were relaxed by a learned potential and then loosely by DFT, which in a few left the potential's cell as it was.", "In our tests the cohesive energies of 22 transition metals missed by 0.4 eV per atom on average, and a compound carries its elements' errors in proportion.", "The states at the Fermi level are averaged over about 0.1 eV.", "A label such as Pt1 counts that element's sites, in the structure's order.", "Our list of phases has no other structure of this formula, so none was compared.", "r²SCAN can give a metal moments that are too large, or that the real one lacks, and can choose the wrong order."], "caution": "Some of these results are doubtful; see the notes after them.", "values": {"formation_energy_eV_per_atom": -0.745, "energy_above_hull_meV_per_atom": 37, "cohesive_energy_eV_per_atom": 4.61, "band_gap_eV": 0.0, "states_at_fermi_level_per_eV_per_atom": 0.53, "unenhanced_sommerfeld_coefficient_mJ_per_K2_per_mol_of_atoms": 1.24, "density_g_per_cm3": 10.42, "volume_Å3_per_atom": 21.99, "magnetic_order": "ferromagnetic", "kind_of_order_is_decided_in_this_method": false, "net_moment_μB_per_formula_unit": 1.04, "formation_energy_with_spin_orbit_eV_per_atom": -0.715, "band_gap_with_spin_orbit_eV": 0.0, "states_at_fermi_level_with_spin_orbit_per_eV_per_atom": 0.53, "dimensions_of_bonding": 3, "is_polar": false, "nearest_neighbours_Å": {"Ni–Pt": 2.6, "Pt–Sb": 2.6, "Sr–Ni": 3.43}, "neighbours": {"Sr": "2 Ni at 3.43 Å, 6 Sb (2 at 3.43 and 4 at 3.49 Å) and 9 Pt (8 at 3.51 and 1 at 3.77 Å) [1 more Sb at 4.04 Å]", "Ni": "4 Pt at 2.60 Å, 4 Sb at 3.25 Å and 4 Sr at 3.43 Å", "Pt1 and Pt2": "4 Sb at 2.68 Å, 4 Pt at 3.25 Å and 4 Sr at 3.51 Å", "Pt3": "2 Ni at 2.60 Å, 3 Sb (2 at 2.60 and 1 at 2.61 Å) and 5 Sr (4 at 3.51 and 1 at 3.77 Å)", "Sb1": "4 Pt at 2.60 Å, 4 Ni at 3.25 Å and 4 Sr at 3.43 Å", "Sb2": "5 Pt (1 at 2.61 and 4 at 2.68 Å) and 4 Sr at 3.49 Å [1 more Sr at 4.04 Å]"}, "lowest_mixture_of_other_formulas": [{"formula": "SrPtSb", "space_group": "I4_1md", "share_of_atoms": 0.392, "formation_energy_eV_per_atom": -1.09, "structure_is_from": "Alexandria"}, {"formula": "SrPt4Sb6", "space_group": "C2/c", "share_of_atoms": 0.31, "formation_energy_eV_per_atom": -0.691, "structure_is_by_analogy": true}, {"formula": "SrPt3", "space_group": "R-3m", "share_of_atoms": 0.164, "formation_energy_eV_per_atom": -0.782, "structure_is_from": "OQMD"}, {"formula": "Ni3Pt", "space_group": "Pm-3m", "share_of_atoms": 0.133, "formation_energy_eV_per_atom": -0.09, "structure_is_from": "the Materials Project"}], "energy_above_that_mixture_meV_per_atom": 37}, "structure": {"cell": {"a": 4.593, "c": 10.422}, "sites": [["Sr", "2g", 0, 0.5, 0.245], ["Ni", "1a", 0, 0, 0], ["Pt", "1c", 0.5, 0.5, 0.5], ["Pt", "1d", 0, 0, 0.5], ["Pt", "2g", 0, 0.5, 0.883], ["Sb", "1b", 0.5, 0.5, 0], ["Sb", "2g", 0, 0.5, 0.6321]], "relaxed_in": "r²SCAN", "before_relaxation": {"source": "a calculated one from the Alexandria database", "space_group": "P-4m2", "cell": {"a": 4.615, "c": 10.524}, "sites": [["Sr", "2g", 0, 0.5, 0.2425], ["Ni", "1a", 0, 0, 0], ["Pt", "1c", 0.5, 0.5, 0.5], ["Pt", "1d", 0, 0, 0.5], ["Pt", "2g", 0, 0.5, 0.8813], ["Sb", "1b", 0.5, 0.5, 0], ["Sb", "2g", 0, 0.5, 0.6319]]}}, "notes_on_the_results": {"notes": ["The formation energy is relative to fcc Sr (ferromagnetic in r²SCAN, unlike the real metal; the moments lower that metal by about 8 meV per Sr atom), ferromagnetic fcc Ni, fcc Pt and rhombohedral Sb.", "The magnetic order is undecided, since the lowest states are too close to rank with confidence.", "A distortion to a lower symmetry shifts atoms by up to 0.04 Å, which is averaged out in the structure that is given."]}, "run_times": {"relaxation_and_ground_state": ["The learned potential PET-OMat, first guess at the structure, which DFT may not use (10 atoms): 7 s on 4 vCPUs (Intel Xeon).", "Our DFT code, r²SCAN single point, 7 runs (10 atoms): from 17 s (196 k-points, light settings) to 90 s (384 k-points, spin-polarised) on 4 vCPUs (AMD EPYC), summing to 5.3 min.", "Our DFT code, r²SCAN single point, 11 runs (spin-polarised): from 26 s (20 atoms, 100 k-points, light settings) to 1.9 min (40 atoms, 50 k-points, light settings) on 16 vCPUs (AMD EPYC), summing to 9.4 min.", "Our DFT code, r²SCAN relaxation, 2 runs (spin-polarised): 22 s (10 atoms, 192 k-points, 4 steps) and 63 s (20 atoms, 80 k-points, 5 steps) on 16 vCPUs (AMD EPYC).", "Our DFT code, r²SCAN single point with band energies (10 atoms, 384 k-points, bands at 198 k-points, spin-polarised): 76 s on 16 vCPUs (AMD EPYC).", "Our DFT code, r²SCAN single point with density of states (10 atoms, 147 k-points, 1,176-point k-mesh for the density of states, spin-polarised): 27 s on 16 vCPUs (AMD EPYC).", "Our DFT code, r²SCAN+SOC single point with density of states (10 atoms, 147 k-points, 1,176-point k-mesh for the density of states): 2.1 min on 16 vCPUs (AMD EPYC).", "Together these used 4.3 vCPU-hours."]}}